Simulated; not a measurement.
{"molecule": "MnMe(CO)", "what": "The cross section and rate for the ionisation of carbonyl(methyl)manganese by electrons, with its polarisability, in the gas", "formula": "C2H3MnO", "ligands": {"Me": "methyl", "CO": "carbonyl"}, "about": "Each species is calculated as one molecule in vacuum, in its lowest form found. Molecules are chosen to fill series, and some have never been made.", "series": ["The ions of MMe(CO), in the gas", "The ions of Mn(CO)X, in the gas", "The ions of MnMe(CO)ₙ, in the gas"], "method": {"structure": "The lowest form found of the neutral, a quintet, from starts that the learned potential OrbMol-v2 proposed. It was relaxed in ωB97X-D3(BJ), in PySCF.", "cross_section": "The binary-encounter-Bethe (BEB) model of Kim and Rudd (Phys. Rev. A 50, 3954), a formula with no fitted constant, on the binding and kinetic energies of Hartree–Fock orbitals from PySCF 2.15.1. Those are in def2-TZVP. The level with the largest share (83%) of the orbital that ωB97X-D3(BJ)'s ion lacks is moved to ωB97M-V's vertical ionisation energy, as is any that lies above that, and the others keep Hartree–Fock's energies, which are often too deep. The rates depend strongly on those levels, so they're rougher than the peak. It's the total over all the ions that a collision gives, but leaves out excitation followed by autoionisation. Orbitals of like energies are listed together. Atoms beyond Ne have that basis uncontracted, and SBKJC core potentials, after Huo and Kim (Chem. Phys. Lett. 319, 576). Ionisation from those cores is left out.", "on_G₀W₀'s_levels": "The same sum, on ωB97X-D3(BJ)'s orbitals in that basis, with their binding energies from PySCF's G₀W₀ (density-fitted, by analytic continuation), and with no level moved. Each estimates a band of the photoelectron spectrum, without spin–orbit coupling, though beyond about 20 eV a real band often breaks up into satellites. Levels that DFT puts deeper than 40 eV only keep DFT's energies, and are marked so. A level's make-up is Löwdin's, in the free atoms' orbitals. Each spin has levels of its own, which only roughly stand for the ion's multiplets.", "dipole_and_polarisability": "ωB97M-V without its VV10 term, in PySCF, with all electrons in x2c-TZVPPall and diffuse functions. The polarisability is the electronic part alone, from the dipole in small static fields."}, "checks_against_measurements": ["On 1 measured peak cross section of a transition metal's compound, BEB on Hartree–Fock's levels is off by 0.30 Å² (2.0%), but that is too few to judge. BEB on G₀W₀'s levels is off by 9.7%.", "The rates, and the cross sections away from the peak, aren't checked.", "On 23 measured first photoelectron bands of transition metals' compounds (mostly closed shells), G₀W₀ is off by a mean of 0.25 eV (2.6%) and at most 0.7 eV, which passes the limit of 5% that was set beforehand. Their deeper levels aren't checked.", "On 16 measured polarisabilities (of hydrides, halides, three metallocenes and OsO4), ωB97M-V is off by a mean of 0.31 Å³ (3.6%), which passes the limit of 6% that was set beforehand, as do its trends. It had no case like this one, so this counts as unchecked."], "doubts": ["Some of these results are doubtful; see the notes after them."], "vertical_ionisation_energy_eV": {"ωB97M-V": 7.08, "PBE0-D3(BJ)": 7.16, "r²SCAN-D4": 7.27, "B2GP-PLYP-D3(BJ)": 6.74, "CCSD(T)": 6.82}, "Hartree–Fock_orbitals_[binding_eV,kinetic_eV,electrons]": [[7.2, 42.7, 1, "moved to the ionisation energy"], [10.1, 28.2, 1], [10.8, 31.7, 1], [13.9, 83.6, 1], [14.0, 42.3, 1], [14.1, 36.3, 1], [14.3, 25.0, 2], [14.4, 46.8, 1], [15.2, 52.3, 2], [16.7, 49.6, 1], [17.5, 166.2, 4], [17.6, 55.3, 1], [17.8, 109.8, 1], [19.9, 71.1, 1], [21.0, 63.6, 1], [24.5, 33.3, 2], [38.9, 76.9, 2], [61.0, 92.1, 3], [75.2, 94.7, 3], [100.0, 50.4, 1], [111.8, 51.2, 1], [305.7, 436.0, 4], [560.1, 794.4, 2]], "BEB_cross_section_Å²": {"8 eV": 0.114, "10 eV": 0.362, "12 eV": 0.776, "15 eV": 1.51, "20 eV": 3.33, "30 eV": 6.11, "50 eV": 8.48, "70 eV": 9.1, "100 eV": 9.06, "200 eV": 7.55, "500 eV": 4.68, "1000 eV": 2.91}, "its_peak": {"eV": 82, "Å²": 9.17}, "BEB_rate_coefficient_for_Maxwellian_electrons_m³_per_s": {"kT = 2 eV": {"value": 4.7e-16, "with_the_methods'_highest_and_lowest_ionisation_energies": [4.2e-16, 5.7e-16]}, "kT = 3 eV": {"value": 2.6e-15, "with_the_methods'_highest_and_lowest_ionisation_energies": [2.5e-15, 2.9e-15]}, "kT = 5 eV": {"value": 1.4e-14, "with_the_methods'_highest_and_lowest_ionisation_energies": [1.3e-14, 1.4e-14]}, "kT = 10 eV": {"value": 6.4e-14, "with_the_methods'_highest_and_lowest_ionisation_energies": [6.3e-14, 6.6e-14]}}, "on_G₀W₀'s_levels": {"G₀W₀_levels_[binding_eV,kinetic_eV,electrons,make-up]": [[6.8, 73.5, 1, "39% Mn 3d, 36% C 2p"], [9.2, 39.9, 1, "58% C 2p, 25% Mn 4s"], [9.5, 34.4, 1, "78% C 2p"], [10.5, 144.2, 1, "79% Mn 3d"], [10.6, 121.6, 1, "63% Mn 3d"], [11.2, 139.2, 1, "74% Mn 3d"], [11.7, 169.7, 2, "100% Mn 3d"], [13.2, 25.7, 2, "58% C 2p, 38% H 1s"], [13.3, 40.2, 1, "51% C 2p, 33% H 1s"], [13.3, 50.2, 1, "47% C 2p, 29% H 1s"], [14.9, 54.8, 1, "65% O 2p, 30% C 2p"], [15.3, 50.7, 1, "28% C 2p, 27% O 2p"], [15.3, 63.6, 1, "25% C 2p, 24% O 2p"], [15.5, 54.2, 3, "67% O 2p, 30% C 2p"], [18.5, 67.6, 1, "48% O 2p, 23% C 2s"], [18.9, 66.6, 1, "47% O 2p, 26% C 2s"], [21.1, 33.8, 2, "52% C 2s, 42% H 1s"], [34.2, 78.3, 2, "58% O 2s"], [55.3, 92.1, 3, "100% Mn 3p", "DFT's"], [61.1, 93.9, 3, "100% Mn 3p", "DFT's"], [88.1, 50.2, 1, "98% Mn 3s", "DFT's"], [93.6, 50.9, 1, "98% Mn 3s", "DFT's"], [280.1, 435.5, 4, "100% C 1s", "DFT's"], [524.7, 793.7, 2, "100% O 1s", "DFT's"]], "BEB_cross_section_Å²": {"8 eV": 0.104, "10 eV": 0.378, "12 eV": 0.905, "15 eV": 1.97, "20 eV": 4.15, "30 eV": 7.29, "50 eV": 9.91, "70 eV": 10.6, "100 eV": 10.6, "200 eV": 8.88, "500 eV": 5.53, "1000 eV": 3.44}, "its_peak": {"eV": 82, "Å²": 10.7}, "BEB_rate_coefficient_for_Maxwellian_electrons_m³_per_s": {"kT = 2 eV": 5.3e-16, "kT = 3 eV": 3.1e-15, "kT = 5 eV": 1.7e-14, "kT = 10 eV": 7.7e-14}, "agreement": "Its first level, at 6.82 eV, is 4% below ωB97M-V's vertical ionisation energy. Its peak is 17% above that on Hartree–Fock's levels, and its rate at kT = 3 eV is 20% above theirs."}, "in_ωB97M-V": {"dipole_moment_D": 0.05, "mean_polarisability_Å³": "It has no value, since the dipole didn't change linearly with the field."}, "atoms_in_ωB97X-D3(BJ)_Å": "Mn 0.000 0.000 0.000; C -1.695 0.234 1.149; H -1.778 -0.543 1.919; H -2.616 0.189 0.556; H -1.706 1.196 1.677; C 1.598 -0.212 -1.104; O 2.539 -0.337 -1.758", "notes_on_the_results": {"doubts": ["In the reference determinant of CCSD(T), MnMe(CO) is a mixture of spins (⟨S²⟩ is 6.70, against 6.00 for a pure quintet), which makes CCSD(T) and B2GP-PLYP-D3(BJ) less sure.", "MnMe(CO) keeps 1 imaginary mode, of up to 76i cm⁻¹, which pushing the atoms that way didn't remove."]}, "run_times": ["ωB97X-D3(BJ) relaxations of a neutral species, with its vibrations, and its single points in four functionals and with spin–orbit coupling, and its ions at that structure, its Hartree–Fock orbitals and its dipole in small fields, in PySCF (7 atoms): 1,032 s on 4 vCPUs (AMD EPYC).", "ωB97X-D3(BJ) single points of a neutral and its cation, with the neutral's Hartree–Fock orbitals and G0W0 levels, in PySCF (7 atoms): 63 s on 4 vCPUs (AMD EPYC)."]}